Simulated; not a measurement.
{"formula": "Ba2BN2Cl", "space_group": "I4_132", "property": "band gap", "method": {"name": "HSE06, without phonons or spin–orbit coupling, but for the values that name the coupling", "program": "dft", "known_error": "In our tests on 150 semiconductors to which it gave 1 to 4 eV, HSE06 missed the measured gap by 0.3 eV on average, and was up to about 1 eV too narrow in ionic ones."}, "notes": ["The remaining notes are on the crystal's structure and ground state.", "A real form can lie above another if it is made at high pressure or temperature. DFT can also misrank two forms, as r²SCAN puts rutile above anatase, and hcp Co above bcc."], "structure": {"cell": {"a": 14.743}, "sites": [["Ba", "8b", 0.875, 0.875, 0.875], ["Ba", "16e", 0.0312, 0.0312, 0.0312], ["Ba", "24f", 0.4089, 0, 0.25], ["B", "24h", 0.125, 0.4144, 0.8356], ["N", "48i", 0.0423, 0.4399, 0.8631], ["Cl", "24h", 0.125, 0.2337, 0.0163]], "relaxed_in": "r²SCAN", "starting_structure": "a calculated one from the Materials Project"}, "values": {"band_gap_eV": 3.9, "gap_type": "indirect, but nearly direct", "valence_top_at": "H", "conduction_bottom_at": "Γ", "least_direct_gap_eV": 3.92, "least_direct_gap_at": "Γ", "band_gap_with_spin_orbit_eV": 3.9}, "ground_state": {"method": "r²SCAN", "program": "dft", "energy_above_hull_meV_per_atom": 10, "band_gap_eV": 3.25, "magnetic_order": "none"}, "notes_on_the_results": {"notes": ["Spin–orbit coupling doesn't change the gap in r²SCAN on this structure, and so is taken not to change HSE06's.", "The remaining notes are on the crystal's structure and ground state.", "The crystal lies 10 meV per atom above another structure of this formula, one from OQMD in space group R-3m."]}, "run_times": {"this_property": ["HSE06 single point (72 atoms, 2×2×2 k-mesh): 40 s on 32 vCPUs (AMD EPYC).", "r²SCAN+SOC single point with band energies (72 atoms, 2×2×2 k-mesh, with a search for the band edges over many further k-points): 9.0 min on 16 vCPUs (AMD EPYC).", "Together these used 2.8 vCPU-hours.", "Of these, the runs added for a study of the band edges with spin–orbit coupling (methods run: r²SCAN+SOC) used 2.4 vCPU-hours.", "A calculation may also rest on runs that weren't added for it."]}}